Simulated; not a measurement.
{"formula": "Hf3Rh4", "space_group": "R-3", "property": "Bader charges", "method": {"name": "r²SCAN, with Bader's analysis of the density", "program": "our DFT code", "known_error": "In our tests on over 100 crystals, our DFT code's and VASP's mean charges of an element differed by 0.01 e in the median, and by about 0.3 e at most, in perchlorates, where our DFT code's match a calculation with all the electrons."}, "notes": ["Sites are numbered by element in the order of the structure's list, and are given only where an element's atoms differ by 0.05 e or more.", "A Bader charge is not an oxidation state: in a salt it's usually smaller, and in an alloy it also counts how the atoms share the space.", "Our own script averages the atoms' charges, and gives any maximum of the density on a bond between two like atoms of a non-metal or metalloid to those atoms.", "Electrons between the atoms, as in an electride, count as an atom's unless the density has a maximum there.", "The values leave out spin–orbit coupling."], "values": {"mean_charges_e": {"Hf": 1.69, "Rh": -1.27}, "charges_of_unlike_sites_e": {"Rh1": -1.23, "Rh2": -0.87, "Rh3": -1.34}, "mean_basin_volumes_Å3": {"Hf": 12.8, "Rh": 19.5}}, "structure": {"cell": {"a": 12.065, "c": 5.54}, "sites": [["Hf", "18f", 0.0394, 0.2173, 0.2193], ["Rh", "3a", 0, 0, 0], ["Rh", "3b", 0, 0, 0.5], ["Rh", "18f", 0.0449, 0.252, 0.705]], "relaxed_in": "r²SCAN", "starting_structure": "a calculated one from the Alexandria database"}, "ground_state": {"method": "r²SCAN", "program": "our DFT code", "energy_above_hull_meV_per_atom": 11, "magnetic_order": "none"}, "run_times": {"this_property": ["Our DFT code, r²SCAN single point with Bader charges (14 atoms, 490 k-points): 54 s on 16 vCPUs (Intel Xeon)."]}}